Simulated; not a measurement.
{"formula": "SrTiPt2Al", "space_group": "I-4m2", "property": "surface energy and work function", "of": {"face": "(0 0 1)", "terminations": ["Sr, with Pt at 1.38 Å beneath it as cut", "Pt, with TiAl at 1.48 Å beneath it as cut"]}, "method": {"name": "r²SCAN on a slab", "program": "dft", "known_error": "In our r²SCAN tests, work functions were 0.2 eV too low on average and up to 0.7 (37 faces of 16 crystals), and five elements' mean surface energies within 21% of measurement; compounds' are untested."}, "notes": ["The surface stress is rough: in our test on one face of a metal, it went from 0.8 to 1.9 N/m with the mesh and the thickness.", "The cut breaks 22.7 Sr–Pt (3.28 Å), 11.3 Sr–Al (3.56 Å), 11.3 Sr–Ti (3.56 Å) and 5.7 Pt–Pt (2.77 Å) bonds per nm², for the two new faces together.", "The slab's two sides differ, so its energy and stress are their means, and any pair of numbers is in the order of the terminations.", "The slab is bare and stoichiometric. A learned potential (PET-OMat) chose its cut and starting positions, from which r²SCAN relaxed it, with its middle held. A reconstruction may have been missed, and no other thickness was tried.", "The values leave out spin–orbit coupling."], "structure": {"cell": {"a": 4.2, "c": 11.476}, "sites": [["Sr", "2a", 0, 0, 0], ["Ti", "2c", 0, 0.5, 0.25], ["Pt", "4e", 0, 0, 0.3794], ["Al", "2d", 0, 0.5, 0.75]], "relaxed_in": "r²SCAN", "starting_structure": "a calculated one from the Alexandria database", "slab": {"atoms": 15, "thickness_A": 17.2, "surface_cell": {"a": 4.2, "b": 4.2, "gamma": 90.0}}}, "values": {"mean_surface_energy_J_per_m2": 1.21, "work_function_eV": [2.03, 4.37], "mean_tensile_surface_stress_averaged_over_directions_N_per_m": 0.6, "outer_atoms_move_out_from_slab_middle_A": [{"Sr": -0.04}, {"Pt": -0.14}]}, "ground_state": {"method": "r²SCAN", "program": "dft", "energy_above_hull_meV_per_atom": 29, "magnetic_order": "none"}, "notes_on_the_results": {"notes": ["Another cut of this face gives 1.17 J/m²."]}, "run_times": {"this_property": ["The learned potential PET-OMat, first guess at the structure, which DFT may not use (5 atoms): 11 s on 4 vCPUs (AMD EPYC).", "The learned potential PET-OMat, screening and relaxations of candidate slabs, 3 runs (at most 112 atoms): from 30 s (1 face) to 86 s (13 faces) on 16 vCPUs, summing to 2.9 min.", "r²SCAN relaxation in a fixed cell, 5 runs (cell with vacuum): from 35 s (15 atoms, 81 k-points, 4 steps) to 2.8 min (40 atoms, 27 k-points, 5 steps) on 16 vCPUs (Intel Xeon), summing to 8.6 min.", "r²SCAN single point, 7 runs: from 40 s (10 atoms, 1,200 k-points) to 3.1 min (30 atoms, 100 k-points, cell with vacuum) on 16 vCPUs, summing to 10 min.", "r²SCAN single point, 3 runs (5 atoms): from 81 s (2,028 k-points) to 2.6 min (2,093 k-points) on 4 vCPUs (Intel Xeon), summing to 5.8 min.", "Together these used 6.1 vCPU-hours.", "These runs were for 5 cuts of its faces together."]}}